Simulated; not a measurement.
{"formula": "DyCuGe", "space_group": "P6_3mc", "property": "relaxed structure and ground state", "method": {"name": "revPBE+D3", "program": "our DFT code", "in_general": "The crystal is relaxed with density functional theory in our DFT code, a plane-wave PAW code, using revPBE+D3, with spin. That is revPBE, a GGA functional, with the D3(BJ) correction for dispersion forces. DFT starts from a learned potential's guess (PET-MAD or PET-OMat) where that lies near the starting structure, and from the starting structure too where the guess goes far. A few collinear magnetic orders are tried wherever a moment survives, and the relaxation keeps the starting symmetry unless such an order lowers it. All this is at 0 K, for perfectly ordered crystals, without zero-point energy, spin–orbit coupling or a Hubbard U.", "caveats": ["Holding 4f in the core can leave false steps in formation energy against La and Lu, which keep it in the valence. We haven't measured them in revPBE+D3. A frozen 4f shell overstates the lanthanides' contraction. In our r²SCAN tests against measured cells, insulators' volumes were typically 2% too large with Pr or Nd and 1 to 2% too small with Dy to Tm, against 0.5% too large with Y, La or Lu.", "Our PAW files hold the 4f electrons of Dy in the core, as those of a trivalent ion, so its 4f moments and levels are left out unless a method treats that shell by name."]}, "notes": ["Dy is calculated as trivalent, with its 4f electrons held in the core, so their moment and levels are left out. Its PAW file is pslibrary's, regenerated by Quantum ESPRESSO 7.5's atomic code with an added f projector that was set by agreement with VASP.", "Holding 4f in the core can leave false steps in formation energy against La and Lu, which keep it in the valence. We haven't measured them in revPBE+D3. A frozen 4f shell overstates the lanthanides' contraction. In our r²SCAN tests against measured cells, insulators' volumes were typically 2% too large with Pr or Nd and 1 to 2% too small with Dy to Tm, against 0.5% too large with Y, La or Lu."], "structure": {"cell": {"a": 4.216, "c": 6.963}, "sites": [["Dy", "2a", 0, 0, 0], ["Cu", "2b", "1/3", "2/3", 0.212], ["Ge", "2b", "1/3", "2/3", 0.7764]], "relaxed_in": "revPBE+D3", "starting_structure": "a calculated one from the Materials Project", "before_relaxation": {"space_group": "P6_3mc", "cell": {"a": 4.232, "c": 7.203}, "sites": [["Dy", "2a", 0, 0, 0], ["Cu", "2b", "1/3", "2/3", 0.2139], ["Ge", "2b", "1/3", "2/3", 0.7758]]}}, "values": {"volume_Å3_per_atom": 17.86, "density_g_per_cm3": 9.25, "formation_energy_eV_per_atom": -0.718, "band_gap_eV": 0.0, "magnetic_order_without_4f_moments": "none"}, "notes_on_the_results": {"notes": ["Relaxed DyCuGe: space group P6_3mc, 6 atoms in the primitive cell, 17.86 Å³ per atom, 9.25 g/cm³", "Neighbours: Dy has 6 Cu (3 at 2.85 and 3 at 3.15 Å), 6 Ge (3 at 2.89 and 3 at 3.10 Å) and 2 Dy at 3.48 Å. Cu has 4 Ge (3 at 2.48 and 1 at 3.03 Å) and 6 Dy (3 at 2.85 and 3 at 3.15 Å). Ge has 4 Cu (3 at 2.48 and 1 at 3.03 Å) and 6 Dy (3 at 2.89 and 3 at 3.10 Å).", "Formation energy: −0.718 eV per atom, from hcp Dy (space group P6_3/mmc), fcc Cu (space group Fm-3m) and Ge (space group Fd-3m).", "Magnetism: no moments. No lower state came from starting with parallel spins. Dy's 4f moment is left out, since its 4f electrons are held in the core.", "Band gap (revPBE+D3): none, so it is a metal. Its electrons could fill whole bands, but these overlap the next by at least 0.98 eV. The density of states at the Fermi level, averaged over about 0.1 eV, is 0.14 per eV per atom."]}, "run_times": {"this_calculation": ["The learned potential PET-OMat, first guess at the structure, which DFT may not use (6 atoms): 9 s on 4 vCPUs (Intel Xeon).", "Our DFT code, revPBE+D3 single point, 5 runs (6 atoms): from 8 s (405 k-points, light settings) to 26 s (405 k-points, spin-polarised, light settings) on 4 vCPUs (Intel Xeon), summing to 94 s.", "Our DFT code, revPBE+D3 relaxation (6 atoms, 405 k-points, 8 steps): 80 s on 4 vCPUs (Intel Xeon).", "Our DFT code, revPBE+D3 single point with band energies (6 atoms, 600 k-points, bands at 188 k-points): 30 s on 4 vCPUs (Intel Xeon).", "s-dftd3, D3 dispersion energies at several volumes (6 atoms): 1 s on 4 vCPUs (AMD EPYC).", "Together these used 14 vCPU-minutes."]}}